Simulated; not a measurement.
{"formula": "Cs2SrPbBr6", "space_group": "P4/mmm", "property": "orbital make-up of the electronic states", "method": {"name": "r²SCAN+rVV10, with Löwdin's projections of the states", "program": "our DFT code", "known_error": "In our tests on 61 crystals, our DFT code and VASP agreed within 0.05 eV on a centre and 1 point on a share nine times in ten, but another choice of orbitals often changes a share by 10 to 60% of itself, and typically moves a centre by 0.1 eV, or by 0.3 for an early metal's d and 0.7 for a metal's p."}, "notes": ["Our DFT code projects the states on free atoms' orbitals, made orthogonal by Löwdin's method, and our own script averages over energy, so counts and shares are approximate.", "A shell's centre is the mean energy of the middle 80% of its filled states, over all its element's atoms, and its marks are the means around their 10% and 90% points. Its count includes its share of the bonds, so a formally empty shell has one too.", "Energies are from the valence-band top, and states are counted down to −17 eV. A shell may have gaps between its marks, so its centre is a mean and needn't be a level. Weight in a distant band can pull a mark far out, and the centre too.", "The shares of the highest filled and the lowest empty state are means over any states that are degenerate with them. Those within 0.3 eV can differ, since a flatter band nearby can outweigh that state.", "The rest of the states lies in shells that aren't named, such as most elements' outer s, or in no orbital, as between the atoms. Most metals' empty p shells aren't projected on, so their neighbours' counts and shares take in part of that weight.", "The empty d shell of Sr is projected on for the shares, and not for the counts.", "The empty d shell of Cs isn't projected on, so the other atoms' shares take in part of that weight.", "The d shell of Sr is wide enough to take in part of the neighbours' states, so its weight in the filled states can be too high.", "These states are calculated without spin–orbit coupling, which would split Br 4p, Cs 5p and Pb 6p.", "The remaining notes are on the crystal's structure and ground state.", "Without spin–orbit coupling, the gap in r²SCAN+rVV10 of a halide of Tl or Pb is typically about 10% too narrow.", "With spin–orbit coupling a gap in r²SCAN+rVV10 is usually too narrow, so it needn't be nearer the real one than the gap without."], "structure": {"cell": {"a": 5.896, "c": 11.818}, "sites": [["Cs", "2g", 0, 0, 0.2527], ["Sr", "1c", 0.5, 0.5, 0], ["Pb", "1d", 0.5, 0.5, 0.5], ["Br", "2e", 0, 0.5, 0.5], ["Br", "2f", 0, 0.5, 0], ["Br", "2h", 0.5, 0.5, 0.2505]], "relaxed_in": "r²SCAN+rVV10", "starting_structure": "a calculated one from the Alexandria database"}, "values": {"filled_shells": {"Cs 5p": {"electrons_per_atom": 6.0, "centre_eV": -8.1, "lower_mark_eV": -8.1, "upper_mark_eV": -8.1}, "Pb 6s": {"electrons_per_atom": 2.0, "centre_eV": -6.84, "lower_mark_eV": -9.1, "upper_mark_eV": -1.0}, "Pb 6p": {"electrons_per_atom": 1.4, "centre_eV": null, "lower_mark_eV": null, "upper_mark_eV": -2.3}, "Br 4p": {"electrons_per_atom": 5.7, "centre_eV": -2.18, "lower_mark_eV": -3.3, "upper_mark_eV": -1.5}}, "shares_within_0.3_eV_of_the_valence_band_top_percent": {"Br 4p": 67, "Pb 6s": 27, "Pb 6p": 3, "Sr 4d": 1, "the rest": 2}, "shares_within_0.3_eV_of_the_conduction_band_bottom_percent": {"Pb 6p": 81, "Br 4p": 5, "Sr 4d": 1, "the rest": 13}, "shares_of_the_highest_filled_state_percent": {"Br 4p": 70, "Pb 6s": 29, "the rest": 1}, "shares_of_the_lowest_empty_state_percent": {"Pb 6p": 82, "Br 4p": 3, "the rest": 15}}, "ground_state": {"method": "r²SCAN+rVV10", "program": "our DFT code", "energy_above_hull_meV_per_atom": 43, "magnetic_order": "none"}, "notes_on_the_results": {"notes": ["Part of Pb 6p lies far down, among the s bands, which pull its lower mark down to −14.5 eV, and can pull its centre too, which comes out at −4.93 eV, so neither is given as a value.", "The highest energy at which Cs 5p holds most of the states is −8.05 eV, with no empty range between that and the next filled states."]}, "run_times": {"this_property": ["Our DFT code, r²SCAN+rVV10 single point with density of states, 2 runs (10 atoms, 75 k-points, 500-point k-mesh for the density of states): 15 to 27 s each on 16 vCPUs (Intel Xeon).", "Of these, the runs added for the analysis of the shells (methods run: r²SCAN+rVV10) used 4.0 vCPU-minutes.", "Of these, the runs added for the analysis of the band edges (methods run: r²SCAN+rVV10) used 7.2 vCPU-minutes.", "A calculation may also rest on runs that weren't added for it."]}}